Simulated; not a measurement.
{"step": "Cu(dmap)2* → Cu(CH3N(CH3)CH2CH(CH2)O)(dmap)* + H*", "covered_by": "dmap*, 3 in the cell, or 1.6 a nm²", "abbreviations": {"dmap": "1-dimethylamino-2-propoxide, C5H12NO"}, "face": "θ-CuAl₂(001)", "about": "Part of a network of reactions for the thermal atomic layer deposition of CuAl2 on itself. The slab was cut from the crystal at rev-vdW-DF2's lattice (a = 6.044, c = 4.870 Å), and is 7.1 Å thick, with its lowest 55% of atoms held and Al outermost. In rev-vdW-DF2 it had the lowest surface energy of 29 endings of 9 low-index faces that aren't polar, each in its smallest cell, at chemical potentials midway between those of the film's equilibria with its two neighbouring solids. In rev-vdW-DF2's tests of this slab with Cl, CO and an adatom, a finer k-mesh than the energies' moved an energy of adsorption by up to 0.07 eV (5.8%), a wider cell (where the site was the same) by 0.02 eV (1.8%), and more held layers by 0.10 eV (8.0%), where the percentages are of those energies' mean size. The film is taken to be this form of the crystal, though it may grow in another, or be amorphous.", "method": "Plane-wave PAW DFT in our DFT code. rev-vdW-DF2 made the structures and vibrations, from starts that learned potentials proposed, and r²SCAN+rVV10, optB88-vdW and RPBE are single points on those structures. optB88-vdW is close kin to rev-vdW-DF2, so their agreement shows little. RPBE has no dispersion, so it binds large fragments too weakly, to the slab and to each other. A star marks what is adsorbed. Energies are electronic, with no zero-point energy unless they say so. PET-MAD ran with D3 dispersion. The slab is Al80Cu30, with its lowest 60 atoms held, in a cell of 1.83 nm² by 27.5 Å, with a dipole correction. Its k-mesh is 2×2 shifted for structures and 3×3 for energies, which are extrapolated from a Gaussian smearing of 0.2 eV. Each energy had a search for lower electronic states. rev-vdW-DF2's also tested for a magnet, and the other methods have spin only where it found one. In a bond or a structure the slab's atoms are marked (s) and the layer's (l), and z is from the slab's highest atom under the layer alone. Atoms count as bonded within 1.22 times the sum of their covalent radii plus 0.1 Å, and hollows of different stacking aren't told apart. Wavenumbers are with the slab held still, so by the reduced mass the stretch of a bond to one of its atoms is too low, by up to about half where that atom is much the lighter. The layer is held still too, so the stretch of a heavy atom's bond to one of its light atoms can be several times too low. The layer's copies are spectators, and whatever the equation names is added to them. Every structure has that same count, which stay whole on the slab but are arranged anew, and its energy is taken against the layer alone, as its own search arranged it, which needn't be the lowest way. What is added can squeeze the spectators into the rest of a small cell, which can cost more than on a wide face at this coverage. Only a metal atom that is added, bare or in a complex, may bond to spectators, and not if one of its ligands is their like. Any other bond to one counts as another species, and so as another step. Whether such a layer would form, or last at a process's temperature, isn't tested here. Each reactant and product is at its lowest found, in a cell of its own with the whole layer. But Cu(dmap)2* was sought by landing the free molecule, so a lower form may lie behind a barrier. A path may pass through such a form, and the values still count from the given one.", "the_layer_alone_in_rev-vdW-DF2": {"copies_by_their_bonds": {"N to 1 Al; O to 2 Al": 3}}, "search": "The learned potential PET-MAD began 18 scans and 40 guesses with the bonds half made, tried tops in 112 further arrangements of the spectators, and refined the lowest. A further search put DFT's top on the clean face among the spectators. DFT tried only the lowest few paths, and a lower one may exist. Moves between sites, of the spectators too, are taken to be faster than the step.", "known_errors": ["Against 15 barriers of small molecules on Ru, Rh, Ir and NiAl, derived from measurements (three are those of functionals that match molecular beams, one of them RPBE), the mean absolute error was 0.41 eV (46% of the mean size) in rev-vdW-DF2, 0.50 (55%) in r²SCAN+rVV10, 0.35 (39%) in optB88-vdW and 0.16 (18%) in RPBE. On average rev-vdW-DF2 put the 7 from the gas 0.56 eV (77%) too low, the 5 splittings on the surface 0.29 eV (31%) too low and the 3 recombinations 0.28 eV (22%) too high. In rev-vdW-DF2, 29 differences between them of over 0.2 eV (0.87 on average) were 58% off, and 86% had the right sign. So rev-vdW-DF2 missed our pass mark (0.2 eV and 25%, with differences under 50% off and 85% right in sign). RPBE met it. Trends between faces are barely tested. No measured case had a halogen, a precursor or a large ligand, or was on Mo or a silicide.", "In all 26 whole reactions that were checked against tabulated enthalpies (of metal halides, carbonyls and RuO₄), all four methods put the way from the gaseous precursor to the film too far uphill, by a mean 1.6 to 1.9 eV a molecule (47% to 57% of the mean size). Their spread doesn't show this error, and how it's shared among the steps is unknown.", "That check is of clean faces. Among spectators only two values were checked, water's binding among O on Ru and CO's barrier to burning among O on Rh (with 0.44 of a layer, against the measured 0.5), and the mean absolute error was 0.18 eV (20% of the mean size) in rev-vdW-DF2, 0.33 (37%) in r²SCAN+rVV10, 0.18 (21%) in optB88-vdW and 0.27 (30%) in RPBE. These are too few for a pass.", "A lower arrangement may exist. A fragment that is no step's reactant has seldom had such a start.", "Of 161 random states and tops on covered faces, a search twice as long from another seed found one lower by over 0.1 eV for 29 (18%), by 1.12 eV at most, and only a higher one for 25. It found one for 1 of the 2 that had none.", "In 14 random cases with no spin in the narrower cells, VASP's r²SCAN+rVV10 gave the saddles' heights over their two ends within 0.008 eV of this program's on average (1.0% of their mean size), and 0.04 eV at worst."], "outcome": "The top is a saddle that was converged on DFT's forces, with a negative curvature along its mode. DFT relaxations from its two sides gave the structures before and after it. Those could stop at 0.05 eV/Å, so either may be a shelf and no true minimum.", "top_above_the_reactants_eV": {"covered": {"rev-vdW-DF2": 1.95, "r²SCAN+rVV10": 1.88, "optB88-vdW": 2.06, "RPBE": 2.18, "range": "0.30 eV, 15% of their mean size (0.18 eV without RPBE)"}, "clean": {"rev-vdW-DF2": 1.85, "r²SCAN+rVV10": 1.95, "optB88-vdW": 1.85, "RPBE": 1.78}}, "top_above_the_free_molecule_eV": {"covered": {"rev-vdW-DF2": -1.44, "r²SCAN+rVV10": -1.3, "optB88-vdW": -1.88, "RPBE": 1.15, "range": "3.03 eV, 210% of their mean size (0.58 eV without RPBE)", "signs": "differ, but only by RPBE's"}, "clean": {"rev-vdW-DF2": -2.99, "r²SCAN+rVV10": -3.1, "optB88-vdW": -3.16, "RPBE": -0.86}}, "rise_of_the_top_from_the_clean_face_eV": {"rev-vdW-DF2": 1.55, "r²SCAN+rVV10": 1.8, "optB88-vdW": 1.29, "RPBE": 2.01, "range": "0.72 eV, 43% of their mean size (0.51 eV without RPBE)", "signs": "agree"}, "entrance": "PET-MAD pressed the molecule through the layer onto the slab and lifted it off in several ways, and DFT relaxed only the highest point of the lowest one or two, with the height of its centre held and springs that keep its bonds from stretching far, which can raise it. A point whose layer then moved by over 0.8 Å is passed over, so the easiest way in may be lower. It lay 6.1 Å from the slab, and at -0.20 eV against the free molecule in rev-vdW-DF2. So no clear barrier over the gas was seen, but the potential may hide one further in.", "rates": {"about": "By transition-state theory, at kT/h over the highest in free energy of the top and the two sides, with no tunnelling, diffusion or count of equivalent paths. Where two fragments meet, a constant is per site, and is to be multiplied by both coverages. The adsorbate's atoms vibrate harmonically on a rigid slab, with imaginary modes and those under 50 cm⁻¹ raised to that, which understates the entropy of what is loosely bound. They leave out the layer's own vibrations and the entropy of its arrangements. The products apart have no energy here, so no rise to them is counted.", "°C": [200, 300, 400], "forward": {"rev-vdW-DF2_zero_point_change_to_the_top_eV": -0.22, "rev-vdW-DF2_prefactor_over_the_top_at_300_°C_per_s": "3.4e+12", "log10_rate_constant_per_s": {"rev-vdW-DF2": [-6.0, -2.7, -0.4], "r²SCAN+rVV10": [-5.2, -2.0, 0.2], "optB88-vdW": [-7.1, -3.6, -1.1], "RPBE": [-8.4, -4.7, -2.1], "range": [3.2, 2.7, 2.3], "range_without_RPBE": [1.9, 1.6, 1.3]}}, "from_the_gas": {"about": "Of an ideal gas that is trapped at every collision, and then either leaves or takes this step, on 15 sites a nm². It assumes a free way to where the path begins, which may be a ready hole in the layer, so the real chance may be orders of magnitude lower.", "collisions_per_site_and_s_at_10_Pa": [4900.0, 4500.0, 4100.0], "log10_chance_per_collision_if_the_way_in_is_free": {"rev-vdW-DF2": [0.0, 0.0, 0.0], "r²SCAN+rVV10": [0.0, 0.0, 0.0], "optB88-vdW": [0.0, 0.0, 0.0], "RPBE": [-18.7, -16.7, -15.2], "range": [18.7, 16.7, 15.2], "range_without_RPBE": [0.0, 0.0, 0.0]}}}, "in_rev-vdW-DF2": {"apart": {"Cu(dmap)2*": "Cu to 3 Al; O to 1 Al (×2); N to 1 Al"}, "along_the_path": {"before": {"eV_against_the_top_on_the_structures_mesh": -1.58, "parting_C21–H24_Å": 1.1, "bonded": "Cu to 3 Al; O to 1 Al; N to 1 Al; O to 2 Al"}, "top": {"eV_against_the_top_on_the_structures_mesh": 0.0, "parting_C21–H24_Å": 1.64, "bonded": "Cu to 3 Al; O to 1 Al; N to 1 Al; C to 1 Al (×2); H to 1 Al; O to 2 Al"}, "after": {"eV_against_the_top_on_the_structures_mesh": -1.26, "parting_C21–H24_Å": 2.97, "bonded": "Cu to 3 Al; O to 1 Al; N to 1 Al; C to 1 Al (×2); H to 2 Al; O to 2 Al"}}, "at_the_top": {"bonds_to_the_slab_Å": {"Cu1–Al(s)": [2.43, 2.46, 2.6], "O8–Al(s)": [1.83], "N12–Al(s)": [2.38], "C21–Al(s)": [2.31], "H24–Al(s)": [1.97], "C25–Al(s)": [2.54], "O27–Al(s)": [1.85, 1.9]}, "own_bonds_Å": {"C2–C6": 1.53, "Cu1–O8": 2.23, "C6–O8": 1.41, "C6–C9": 1.52, "C9–N12": 1.48, "N12–C13": 1.48, "N12–C17": 1.47, "C21–C25": 1.53, "C25–O27": 1.45, "C25–C28": 1.52, "Cu1–N31": 2.2, "C28–N31": 1.5, "N31–C32": 1.48, "N31–C36": 1.48}, "bader_charge_e": -3.11, "bader_charges_e": {"Cu1": -0.52, "C2": 0.02, "C6": 0.54, "O8": -1.31, "C9": 0.3, "N12": -1.06, "C13": 0.25, "C17": 0.28, "C21": -0.35, "C25": 0.45, "O27": -1.45, "C28": 0.29, "N31": -0.93, "C32": 0.28, "C36": 0.3}, "work_function_eV": {"the_layer_alone": 2.04, "with_it": 2.32}, "wavenumbers_cm-1": "1247i 74 85 93 103 111 113 118 130 130 143 152 167 178 186 193 207 213 225 234 267 276 286 293 312 317 347 358 360 378 423 432 439 454 460 486 495 535 567 603 737 817 830 856 872 886 911 940 947 959 993 1007 1012 1023 1056 1060 1082 1087 1088 1095 1115 1145 1157 1159 1169 1184 1216 1227 1254 1267 1283 1294 1310 1312 1341 1343 1367 1383 1385 1386 1401 1405 1412 1417 1420 1426 1427 1435 1437 1444 1448 1450 1458 1464 2821 2831 2835 2849 2861 2868 2869 2879 2932 2959 2961 2973 2979 2993 2993 2996 3003 3031 3045 3047 3052 3053 3057", "to_the_nearest_spectators_Å": ["H15–O(l) 1.98", "H39–H(l) 2.12", "H7–H(l) 2.15"], "structure_Å": "Cu1 0.00 0.00 1.42; C2 -2.96 -1.28 3.81; H3 -2.00 -1.14 4.33; H4 -3.77 -1.05 4.52; H5 -3.03 -2.33 3.52; C6 -3.04 -0.38 2.58; H7 -4.05 -0.47 2.12; O8 -2.08 -0.78 1.63; C9 -2.81 1.08 2.97; H10 -2.96 1.22 4.06; H11 -1.76 1.30 2.73; N12 -3.62 2.10 2.28; C13 -3.00 3.39 2.67; H14 -2.87 3.42 3.77; H15 -3.65 4.23 2.37; H16 -2.02 3.47 2.18; C17 -5.01 2.04 2.78; H18 -5.43 1.05 2.58; H19 -5.60 2.79 2.26; H20 -5.04 2.23 3.88; C21 1.57 4.87 1.93; H22 2.41 5.22 2.55; H23 0.62 5.27 2.31; H24 2.00 6.02 0.84; C25 1.53 3.35 1.83; H26 2.57 2.97 1.68; O27 0.75 3.09 0.64; C28 0.91 2.65 3.04; H29 -0.14 2.96 3.13; H30 1.45 3.00 3.94; N31 0.94 1.15 3.04; C32 2.34 0.67 2.95; H33 2.34 -0.42 3.11; H34 2.98 1.15 3.71; H35 2.75 0.86 1.95; C36 0.42 0.72 4.36; H37 1.07 1.08 5.18; H38 -0.59 1.12 4.51; H39 0.37 -0.38 4.39; Al(s) 0.37 1.61 -0.40; Al(s) -2.00 -0.49 -0.18; Al(s) 0.79 -1.35 -0.44; Al(s) -3.97 1.93 -0.07; Al(s) 1.29 4.62 -0.35; O(l) -5.32 5.06 1.75; H(l) 0.54 -2.49 4.34; H(l) -4.55 -2.52 1.67"}}, "notes": ["Cu(dmap)2* is bound differently on the clean face (Cu to 4 Al and 1 Cu; O to 1 Al; N to 1 Al; O to 2 Al), so the two faces' values are of unlike states."], "doubts": ["Some of these results are doubtful; see the notes after them."], "notes_on_the_results": {"doubts": ["Cu(dmap)2* on the clean face is 0.27 eV higher in rev-vdW-DF2 in the lowest pose found with no bond past the usual limit.", "The top, with the layer, moves an atom of the slab by about 0.79 Å, so it doesn't simply lie on the face as that was cut."]}, "run_times": ["a search for a fragment's layers with the learned potential PET-MAD (300 atoms): 11,188 s on 16 vCPUs (AMD EPYC).", "anneals by molecular dynamics, and relaxations with a learned potential, and not DFT (167 atoms): 135 s on one shared H100.", "relaxations with a learned potential, and not DFT (167 atoms): 2 s on one shared H100.", "rev-vdW-DF2 relaxation of a slab in our DFT code, 5 runs (167 atoms): 254 to 1,677 s each on 16 vCPUs (AMD EPYC, Intel Xeon).", "rev-vdW-DF2 single point on a slab in our DFT code, with a search for lower electronic states, 2 runs (167 atoms): 53 to 248 s each on 16 vCPUs (AMD EPYC).", "a search for a fragment's poses with the learned potential PET-MAD (149 atoms): 1,717 s on 16 vCPUs (AMD EPYC).", "a search for a step's saddles with the learned potential PET-MAD, 3 runs (149 to 206 atoms): 2,081 to 4,427 s each on 16 vCPUs (AMD EPYC, Intel Xeon).", "a search for a fragment's poses among spectators with the learned potential PET-MAD (206 atoms): 3,345 s on 16 vCPUs (Intel Xeon).", "rev-vdW-DF2 search for a saddle and its ends in our DFT code, with the learned potential PET-MAD choosing the steps, 3 runs (206 atoms): 1,199 to 6,636 s each on 16 vCPUs (AMD EPYC, Intel Xeon).", "r²SCAN+rVV10 single point on a slab in our DFT code, with a search for lower electronic states (167 atoms): 332 s on 16 vCPUs (AMD EPYC).", "optB88-vdW single point on a slab in our DFT code, with a search for lower electronic states (167 atoms): 127 s on 16 vCPUs (AMD EPYC).", "RPBE single point on a slab in our DFT code, with a search for lower electronic states (167 atoms): 90 s on 16 vCPUs (AMD EPYC).", "rev-vdW-DF2 single point on a slab in our DFT code, with a search for lower electronic states (206 atoms): 195 s on 32 vCPUs (AMD EPYC).", "r²SCAN+rVV10 single point on a slab in our DFT code, with a search for lower electronic states (206 atoms): 317 s on 32 vCPUs (Intel Xeon).", "optB88-vdW single point on a slab in our DFT code, with a search for lower electronic states (206 atoms): 64 s on 32 vCPUs (AMD EPYC).", "RPBE single point on a slab in our DFT code, with a search for lower electronic states (206 atoms): 56 s on 32 vCPUs (AMD EPYC).", "rev-vdW-DF2 force constants of an adsorbate by finite differences in our DFT code, 7 runs (206 atoms): 1,061 to 2,253 s each on 16 vCPUs (AMD EPYC, Intel Xeon)."]}